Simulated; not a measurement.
{"formula": "InSnVBr6", "space_group": "P312", "property": "electric field gradients and quadrupole couplings", "method": {"name": "r²SCAN+U+rVV10 (U = 1 eV on V)", "program": "dft", "known_error": "In our tests on 74 crystals, none a known magnet or with a U, 83 quadrupole couplings lay typically 10% from the measured ones, but small ones can be far off, and in four salts with nearly degenerate d orbitals Fe's Mössbauer splittings were mostly 1.6 to 3 times too large."}, "notes": ["The gradients are for atoms at rest. Vzz is the tensor's principal value of largest size. A coupling is the size of eQVzz/h, for the isotope's tabulated quadrupole moment Q (Stone, IAEA, INDC(NDS)-0833, 2021).", "Spin–orbit coupling is left out, which can move the gradients at and beside In and Sn. In our tests it moved some heavy elements' by next to nothing, and Bi's in Bi₂Se₃ by over half.", "The gradients are those of the magnetic state, whose order, uneven filling of the orbitals or slight distortion can give a site a gradient or an asymmetry that the structure's symmetry forbids. Where it makes a site's atoms differ, the largest is given. An NQR line leaves out the hyperfine field of that order, which would split it.", "The remaining notes are on the crystal's structure and ground state.", "In our tests on five chlorides and bromides, the gap in r²SCAN with a U was up to 1.5 eV too narrow.", "r²SCAN+U+rVV10 can choose the wrong magnetic order, or give one to a crystal that really has none."], "caution": "The crystal's structure or ground state is in some doubt; see the notes after the results.", "values": {"sites": {"In": {"Vzz_1e21_V_per_m2": -1.04, "asymmetry": 0.01, "isotope": "115In", "quadrupole_coupling_size_MHz": 19.5, "highest_NQR_line_MHz": 3.24}, "Sn": {"Vzz_1e21_V_per_m2": 1.99, "asymmetry": 0.01}, "V": {"Vzz_1e21_V_per_m2": -0.39, "asymmetry": 0.01, "isotope": "51V", "quadrupole_coupling_size_MHz": 0.497, "highest_NQR_line_MHz": 0.106}, "Br": {"Vzz_1e21_V_per_m2": -22.2, "asymmetry": 0.56, "Vzz_axis": "at 86° to its shortest bond (to V)", "isotope": "79Br", "quadrupole_coupling_size_MHz": 165, "highest_NQR_line_MHz": 86.9}}}, "structure": {"cell": {"a": 7.031, "c": 6.79}, "sites": [["In", "1a", 0, 0, 0], ["Sn", "1d", "1/3", "2/3", 0.5], ["V", "1f", "2/3", "1/3", 0.5], ["Br", "6l", 0.3747, 0.0225, 0.7258]], "relaxed_in": "r²SCAN+U+rVV10 (U = 1 eV on V)", "starting_structure": "a calculated one from the Alexandria database"}, "ground_state": {"method": "r²SCAN+U+rVV10", "program": "dft", "energy_above_hull_meV_per_atom": 118, "magnetic_order": "antiferromagnetic"}, "notes_on_the_results": {"notes": ["By Löwdin's projections, Br's p orbital along the axis of Vzz holds 1.93 electrons, and the two across it 1.72 each on average. These counts move charge from anions to cations, so they compare only between sites with like neighbours, and to about 0.03 electron. In our tests such counts followed large changes of a gradient, but not always those of about 10%.", "The remaining notes are on the crystal's structure and ground state.", "The electrons with a U may settle in several states, and this is the lowest that a search found in this cell."]}, "run_times": {"this_property": ["r²SCAN+U+rVV10 single point with electric field gradients (18 atoms, 160 k-points, spin-polarised): 3.3 min on 16 vCPUs (Intel Xeon).", "r²SCAN+U+rVV10 single point (18 atoms, 160 k-points, spin-polarised): 3.5 min on 16 vCPUs (Intel Xeon).", "Together these used 1.8 vCPU-hours."]}}